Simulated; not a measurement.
{"formula": "Sr6CaHf(BO3)6", "space_group": "R-3", "property": "point defect", "of": {"defect": "Nb on Hf's site"}, "method": {"name": "r²SCAN supercell at one k-point, searched from several starting structures in PBEsol, relaxed in VASP, given its energies by single points in our DFT code, corrected for its size, and set against HSE06's band edges", "program": "VASP 6.6.1 for the supercells' structures, with our DFT code for their energies, our DFT code for the band edges and the permittivity, and pydefect 0.10.1 for the correction", "known_error": "Twenty donors' levels were 0.15 eV from measured ones on average, but the seven deeper than 0.1 eV were 0.4 off and the worst 1.4; formation energies were 0.5 eV off for Schottky and Frenkel pairs, nearly all in halides, and a like calculation of neutral oxygen vacancies was 0.8 eV off. All those tests but the oxygen vacancies' had VASP's energies for the supercells, and not our DFT code's. The cells weren't relaxed again in our DFT code, which would usually change the energies only slightly. A capture's relaxation and emission peak are more sensitive to that."}, "notes": ["Charges from +1 to −3 were calculated, in a supercell of 128 atoms whose images lie 12.3 Å apart. There, at one mean-value k-point, away from Γ, VASP relaxed 21 defect structures with PBEsol, and then, with r²SCAN, the best at each charge that the defect held. A relaxation stops, often at its first step in the second functional, once it is predicted to gain under 4 meV more in the first or 8 meV in the second, and that gain is counted. One that runs out of steps may have up to 50 meV left. The size correction (after Kumagai and Oba) uses a static permittivity of 11.5 to 11.7 by axis.", "Where Nb has a partly filled d or f shell, its levels are less sure, since r²SCAN misplaces such a shell.", "Each charge's spin was chosen at a k-point that splits degenerate levels, and in PBEsol unless another came close there, so a higher one may be the true one. Only the nearest neighbours are listed, so longer bonds may be left out. HSE06 often makes so wide a gap too narrow, by a few tenths of an eV or, in the widest, by over 2 eV, so levels may lie further from one edge or both than is given, and one just inside the true gap may be missed. The edges' error also passes into the formation energies of charged states, and of those with a shallow or localised carrier.", "The remaining notes are on the crystal's structure and ground state.", "The gap in r²SCAN is typically 20 to 30% too narrow, by our tests."], "caution": "Some of these results are doubtful; see the notes after them.", "values": {"host_band_gap_eV": 6.46, "stable_charges": [1, 0, -1, -2], "further_charges_may_be_stable": true, "transition_levels": [{"charges": "+1/0", "above_valence_band_eV": 3.63, "below_conduction_band_eV": 2.83}, {"charges": "0/-1", "above_valence_band_eV": 4.49, "below_conduction_band_eV": 1.98}, {"charges": "-1/-2", "above_valence_band_eV": 5.24, "below_conduction_band_eV": 1.22}], "formation_energy_with_fermi_level_at_valence_band_top_eV": {"+1": -3.18, "0": 0.46, "-1": 4.94, "-2": 10.18}, "formation_energy_with_fermi_level_in_mid_gap_eV": 0.05, "growth_for_these_energies": {"favours_the_defect": "most", "chemical_potentials_from_elements_at_0_K_eV": {"Nb": -0.86, "Hf": -3.74}, "in_equilibrium_with": ["solid Sr₃(BO₃)₂ from the Materials Project", "solid SrCaB₂O₅ (structure by analogy)", "solid NbB from the Materials Project", "solid SrB₂O₄ from the Materials Project", "solid Sr₂Nb₂O₇ from the Materials Project"]}, "unpaired_electrons": {"+1": 0, "0": 1, "-1": 2, "-2": 3}, "capture_of_a_carrier": {"charge_before": 0, "captures": "hole", "zero_phonon_line_eV": 3.63, "relaxation_energy_eV": 1.2, "mean_phonon_energy_meV": 87, "huang_rhys_factor": 13.8, "classical_barrier_to_nonradiative_capture_eV": 1.23, "emission_peak_if_radiative_eV": 2.43, "emission_width_at_300_K_eV": 0.79}}, "structure": {"cell": {"a": 12.291, "c": 9.325}, "sites": [["Sr", "18f", 0.0362, 0.4666, 0.3128], ["Ca", "3a", 0, 0, 0], ["Hf", "3b", 0, 0, 0.5], ["B", "18f", 0.0597, 0.1961, 0.2376], ["O", "18f", 0.0068, 0.2641, 0.1906], ["O", "18f", 0.0345, 0.8669, 0.1538], ["O", "18f", 0.0437, 0.1587, 0.3825]], "relaxed_in": "r²SCAN", "starting_structure": "a calculated one from the Materials Cloud three-dimensional crystals database, as copied in the data set Massive Atomic Diversity"}, "ground_state": {"method": "r²SCAN", "program": "our DFT code", "energy_above_hull_meV_per_atom": 0, "magnetic_order": "none"}, "notes_on_the_results": {"notes": ["Aligned by the mean electrostatic potential, HSE06's valence-band top lies 0.84 eV below r²SCAN's, and its conduction-band bottom 0.32 eV above r²SCAN's, whose gap is 5.30 eV with the supercell's settings. These values leave out spin–orbit coupling, which narrows the ground state's gap by 0.03 eV. Unless it is said below, a deep level stays put while those edges move, so its depth changes by that edge's shift.", "The formation energies and levels are from single points in our DFT code with r²SCAN, at the same k-point, on the structures that VASP relaxed: the perfect cell's and the defect's at charges of +1, 0, −1, −2 and −3. The elements' energies are our DFT code's too, as the chemical potentials are. The structures, the spins, the orbitals that decide which states count and the relaxation that follows a capture are VASP's. So are r²SCAN's own gap and band edges above, and the energy by which the perfect crystal traps a carrier, which therefore compares only roughly with the energies here.", "At a charge of +1, it has 6 O at 1.99 Å, where Hf had 6 O at 2.06 Å. At a charge of 0, with one unpaired electron and 94% of the atoms' spin on one Nb, it has 6 O at 2.07 Å, where Hf had 6 O at 2.06 Å. At a charge of −1, with two unpaired electrons and 94% of the atoms' spin on one Nb, it has 6 O at 2.12 to 2.21 Å, where Hf had 6 O at 2.06 Å. At a charge of −2, with three unpaired electrons and 93% of the atoms' spin on one Nb, it has 6 O at 2.26 Å, where Hf had 6 O at 2.06 Å. At a charge of −3, with two unpaired electrons and 74% of the atoms' spin on one Nb, it has 6 O at 2.26 Å, where Hf had 6 O at 2.06 Å.", "At a charge of 0 the defect can capture a hole from the valence-band top, which frees 3.63 eV. The atoms then move, by 2.4 amu^½ Å in mass-weighted distance, and give 1.20 eV to phonons, so the emission peaks at 2.43 eV. Of that relaxation, 0.39 eV is the correction for the cell's size, mostly for the ions' polarisation beyond it. The motion and its forces are only those within the cell. By the forces that set off that motion, the phonons' mean energy is 87 meV, and so the Huang–Rhys factor is 14. That makes the band 0.76 eV wide at half its height in the cold, and 0.79 eV at 300 K. The two states' parabolas cross 1.2 eV up, which is the classical barrier to capture without light. Any error in HSE06's gap passes into these energies. Stiff modes rule the phonons' mean energy, so the Huang–Rhys factor is a lower bound. This isn't the light of a transition within Nb's own d or f shells, which wasn't calculated. The hole is taken from its band's edge, though by this method it first traps itself in this crystal, by 1.06 eV, which would lower the zero-phonon line by as much. In our tests in GaN, this method's emission peaks were 0.15 to 0.9 eV too low.", "At a charge of −3, but for the move of the conduction-band bottom to HSE06's, electrons are bound hardly more deeply than in the perfect crystal, if at all, and may lie on the host. So that charge isn't counted. Whether a charge more negative than −2 is stable isn't known, since that turns on an energy that this method can't give.", "These numbers aren't settled, and are only for information. With the Fermi level at the valence-band top, the formation energy came out at 16.34 eV at a charge of −3. Counted from the valence-band top, the runs put the level (−2/−3) at 6.15 eV.", "O₂ is taken as no richer than at 1000 K and 1 bar, and all else is at 0 K. With the Fermi level less than 3.18 eV above the valence-band top, or less than 1.52 eV below the conduction-band bottom, its energy is below zero, so it would form until it had pushed the Fermi level back."]}, "run_times": {"this_property": ["Our DFT code, HSE06 single point with band energies (32 atoms, 3×3×3 k-mesh, bands at 1 k-point): 1.8 min on 16 vCPUs (AMD EPYC).", "Our DFT code, r²SCAN single point with band energies (32 atoms, 54 k-points, bands at 4 k-points): 8 s on 16 vCPUs (AMD EPYC).", "Our DFT code, r²SCAN DFPT Γ-point phonons, permittivity and Born charges with their ground state (32 atoms, 3×3×3 k-mesh, further k-points of its own for the field's response): 65 s on 16 vCPUs (AMD EPYC).", "pydefect, finite-size charge corrections, 25 runs: 2 to 4 s each on 4 vCPUs, summing to 62 s.", "Our DFT code, r²SCAN single point, 6 runs (128 atoms, 1 k-point): from 82 s to 5.3 min (spin-polarised) on 4 vCPUs (Intel Xeon), summing to 14 min.", "Its runs, timed or not, include those on the perfect crystal, and any on an element, but not those behind its hull of competing phases."]}}